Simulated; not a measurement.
{"formula": "MgFe2O4", "space_group": "C2/m", "property": "magnetic ordering temperature, exchange couplings and magnons", "method": {"name": "r²SCAN linear response, with a classical Monte Carlo", "program": "The DFT code and UppASD 6.0.2"}, "notes": ["These values belong to the calculated collinear order, which may well not be the real one, and another order would have others.", "The spins are turned slightly, with all the electrons free to relax, and the energy is mapped on E = −Σ J e·e over pairs of unit vectors, so a positive J favours parallel spins.", "The response leaves out the U with which the crystal was relaxed.", "The model leaves out anisotropy, which can hold a collinear order against a small gain.", "The Curie–Weiss temperature is much rougher than an ordering temperature, and can have the wrong sign where couplings compete.", "A coupling's neighbours are the number of such pairs that an atom of its first site has, on average.", "With the same couplings, quantum spins S would have mean-field and Curie–Weiss temperatures (S + 1)/S times as large as these classical ones.", "An element's sites are numbered as they come in the structure.", "The remaining notes are on the crystal's structure and ground state.", "In our tests on oxides, the gap in r²SCAN with a U missed measured ones by 0.5 eV on average, and was about as often too wide as too narrow.", "r²SCAN+U can choose the wrong magnetic order, or give one to a crystal that really has none."], "caution": "Some of these results are doubtful; see the notes after them.", "structure": {"cell": {"a": 10.798, "b": 2.986, "c": 5.079, "beta": 116.66}, "sites": [["Mg", "2a", 0, 0, 0], ["Fe", "4i", 0.2904, 0, 0.2933], ["O", "4i", 0.1333, 0, 0.4452], ["O", "4i", 0.3611, 0, 0.0053]], "relaxed_in": "r²SCAN+U (U = 2.5 eV on Fe)", "starting_structure": "a calculated one from the Alexandria database"}, "values": {"neel_temperature_K": null, "mean_field_temperature_K": 263, "curie_weiss_temperature_K": -335, "model_keeps_the_order": false, "magnon_bandwidth_meV": null, "mean_spins_with_what_they_induce_μB": {"Fe": 4.89}, "chief_couplings": [{"pair": "Fe–Fe", "distance_Å": 2.99, "neighbours": 2, "spins": "opposed", "J_meV": -31.3}, {"pair": "Fe–Fe", "distance_Å": 3.01, "neighbours": 2, "spins": "half opposed", "J_meV": -4.5}, {"pair": "Fe–Fe", "distance_Å": 3.09, "neighbours": 1, "spins": "parallel", "J_meV": 2.8}, {"pair": "Fe–Fe", "distance_Å": 3.09, "neighbours": 1, "spins": "opposed", "J_meV": -0.5}, {"pair": "Fe–Fe", "distance_Å": 4.05, "neighbours": 1, "spins": "opposed", "J_meV": -0.6}, {"pair": "Fe–Fe", "distance_Å": 5.89, "neighbours": 4, "spins": "opposed", "J_meV": -1.9}, {"pair": "Fe–Fe", "distance_Å": 5.97, "neighbours": 2, "spins": "parallel", "J_meV": -2.7}, {"pair": "Fe–Fe", "distance_Å": 7.1, "neighbours": 4, "spins": "half opposed", "J_meV": -0.5}, {"pair": "Fe–Fe", "distance_Å": 7.1, "neighbours": 2, "spins": "parallel", "J_meV": 0.0}]}, "ground_state": {"method": "r²SCAN+U", "program": "dft", "energy_above_hull_meV_per_atom": 101, "magnetic_order": "antiferromagnetic"}, "notes_on_the_results": {"notes": ["In this calculation it is an insulator. The moment on O2 (0.18 μB) counts as induced, and not as a spin. Induced moments are by Hirshfeld's partitioning.", "All of one atom's couplings add up to: Fe +71.8 meV. In such a sum each counts as positive where it favours this order. The model fades them out between 7 and 14 Å, and each sum is of the faded ones, though the chief couplings are given whole. Pairs that the crystal's symmetry relates have different couplings in this order, which no Heisenberg model on a rigid lattice would give. One cause may be that the order strains the cell, so that the pairs' lengths differ from those listed by up to 0.02 Å. The couplings are therefore averaged for all but the magnons, and then add up to: Fe +68.0 meV. In the model, parallel spins lie 77 meV per spin above this order, with the structure held.", "Cooling periodic samples in UppASD finds nothing that counts as another order, but minimising the model's energy in our own scripts finds a coplanar state, such as a spiral, 0.08 meV per spin below this order. That gain is 0.2% of that state's energy. In that state the Fe–Fe pairs at 3.01 Å that are parallel in this order have a mean cosine of −0.06, and the Fe–Fe pairs at 3.01 Å that are opposed in this order have a mean cosine of −0.06.", "In a classical Monte Carlo (UppASD) a sample that wasn't shaped for the lower state orders at 119 K, against 263 K in mean field. Since that state isn't the collinear order that was calculated, only the mean-field figure, which is nearly the same for both, is given as a value. In one direction the order has next to no stiffness, so the Monte Carlo's figure depends much on the shape of the sample that was simulated, and isn't given as a value.", "The response is on a k-mesh of 140 points, with a smearing of 0.05 eV.", "For Cr, Mn, Fe and Ni, r²SCAN's couplings are usually too strong (judging by Alaei et al., arXiv:2504.15764). Classical spins order too low, which partly hides that in the temperature.", "The remaining notes are on the crystal's structure and ground state.", "The crystal lies 101 meV per atom above another structure of this formula, one from the Materials Project in space group P4_122.", "In its magnetic order, a distortion strains the crystal by up to 0.2% and shifts atoms by up to 0.01 Å, which is averaged out in the structure that is given."]}, "run_times": {"this_property": ["r²SCAN single point (14 atoms, 120 k-points, spin-polarised, light settings): 13 s on 16 vCPUs (Intel Xeon).", "r²SCAN single point with exchange couplings (14 atoms, 140 k-points, spin-polarised): 4.0 min on 16 vCPUs (Intel Xeon).", "UppASD, classical Heisenberg Monte Carlo temperature scan with the model's ground state and spin waves (4 spins and 622 couplings per cell, supercells of some thousands of spins): 2.6 min on 2 vCPUs (AMD EPYC).", "Together these used 72 vCPU-minutes."]}}